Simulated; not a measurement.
{"step": "NH3* → NH2* + H*", "covered_by": "PF3*, 4 in the cell, or 3.6 a nm²", "face": "Mo(110)", "about": "Part of a network of reactions for the thermal atomic layer deposition of Mo on itself. The slab was cut from the crystal at rev-vdW-DF2's lattice (a = 3.149 Å), and is 6.7 Å thick, with its lowest 50% of atoms held. In rev-vdW-DF2's tests of this slab with Cl, CO and an adatom, a finer k-mesh than the energies' moved an energy of adsorption by up to 0.03 eV (1.5%), a wider cell (where the site was the same) by 0.02 eV (0.8%), and more held layers by 0.02 eV (0.9%), where the percentages are of those energies' mean size. ", "method": "Plane-wave PAW DFT in our DFT code. rev-vdW-DF2 made the structures and vibrations, from starts that learned potentials proposed, and r²SCAN+rVV10, optB88-vdW and RPBE are single points on those structures. optB88-vdW is close kin to rev-vdW-DF2, so their agreement shows little. RPBE has no dispersion, so it binds large fragments too weakly, to the slab and to each other. A star marks what is adsorbed. Energies are electronic, with no zero-point energy unless they say so. PET-MAD ran with D3 dispersion. The slab is Mo64, with its lowest 32 atoms held, in a cell of 1.12 nm² by 22.5 Å, with a dipole correction. Its k-mesh is 2×2 shifted for structures and 3×3 for energies, which are extrapolated from a Gaussian smearing of 0.2 eV. Each energy had a search for lower electronic states. rev-vdW-DF2's also tested for a magnet, and the other methods have spin only where it found one. In a bond or a structure the slab's atoms are marked (s) and the layer's (l), and z is from the slab's highest atom under the layer alone. Atoms count as bonded within 1.22 times the sum of their covalent radii plus 0.1 Å, and hollows of different stacking aren't told apart. Wavenumbers are with the slab held still, so by the reduced mass the stretch of a bond to one of its atoms is too low, by up to about half where that atom is much the lighter. The layer is held still too, so the stretch of a heavy atom's bond to one of its light atoms can be several times too low. The layer's copies are spectators, and whatever the equation names is added to them. Every structure has that same count, which stay whole on the slab but are arranged anew, and its energy is taken against the layer alone, as its own search arranged it, which needn't be the lowest way. What is added can squeeze the spectators into the rest of a small cell, which can cost more than on a wide face at this coverage. Only a metal atom that is added, bare or in a complex, may bond to spectators, and not if one of its ligands is their like. Any other bond to one counts as another species, and so as another step. Whether such a layer would form, or last at a process's temperature, isn't tested here. Each reactant and product is at its lowest found, in a cell of its own with the whole layer.", "the_layer_alone_in_rev-vdW-DF2": {"copies_by_their_bonds": {"P to 2 Mo": 4}}, "search": "The learned potential PET-MAD began 18 scans and 40 guesses with the bonds half made, tried tops in 112 further arrangements of the spectators, and refined the lowest. DFT tried 3 of its lowest paths, and a lower one may exist. Moves between sites, of the spectators too, are taken to be faster than the step.", "known_errors": ["Against 15 barriers of small molecules on Ru, Rh, Ir and NiAl, derived from measurements (three are those of functionals that match molecular beams, one of them RPBE), the mean absolute error was 0.41 eV (46% of the mean size) in rev-vdW-DF2, 0.50 (55%) in r²SCAN+rVV10, 0.35 (39%) in optB88-vdW and 0.16 (18%) in RPBE. On average rev-vdW-DF2 put the 7 from the gas 0.56 eV (77%) too low, the 5 splittings on the surface 0.29 eV (31%) too low and the 3 recombinations 0.28 eV (22%) too high. In rev-vdW-DF2, 29 differences between them of over 0.2 eV (0.87 on average) were 58% off, and 86% had the right sign. So rev-vdW-DF2 missed our pass mark (0.2 eV and 25%, with differences under 50% off and 85% right in sign). RPBE met it. Trends between faces are barely tested. No measured case had a halogen, a precursor or a large ligand, or was on Mo or a silicide.", "That check is of clean faces. Among spectators only two values were checked, water's binding among O on Ru and CO's barrier to burning among O on Rh (with 0.44 of a layer, against the measured 0.5), and the mean absolute error was 0.18 eV (20% of the mean size) in rev-vdW-DF2, 0.33 (37%) in r²SCAN+rVV10, 0.18 (21%) in optB88-vdW and 0.27 (30%) in RPBE. These are too few for a pass.", "A lower arrangement may exist. A fragment that is no step's reactant has seldom had such a start.", "Of 161 random states and tops on covered faces, a search twice as long from another seed found one lower by over 0.1 eV for 29 (18%), by 1.12 eV at most, and only a higher one for 25. It found one for 1 of the 2 that had none.", "In 14 random cases with no spin in the narrower cells, VASP's r²SCAN+rVV10 gave the saddles' heights over their two ends within 0.008 eV of this program's on average (1.0% of their mean size), and 0.04 eV at worst."], "outcome": "The top is a saddle that was converged on DFT's forces, with a negative curvature along its mode. DFT relaxations from its two sides gave the structures before and after it. Those could stop at 0.05 eV/Å, so either may be a shelf and no true minimum.", "top_above_the_reactants_eV": {"covered": {"rev-vdW-DF2": 0.86, "r²SCAN+rVV10": 0.93, "optB88-vdW": 0.92, "RPBE": 0.95, "range": "0.09 eV, 10% of their mean size (0.07 eV without RPBE)"}, "clean": {"rev-vdW-DF2": 0.76, "r²SCAN+rVV10": 0.78, "optB88-vdW": 0.82, "RPBE": 0.92}}, "top_above_the_free_molecule_eV": {"covered": {"rev-vdW-DF2": -0.6, "r²SCAN+rVV10": -0.64, "optB88-vdW": -0.55, "RPBE": 0.1, "range": "0.74 eV, 157% of their mean size (0.09 eV without RPBE)", "signs": "differ, but only by RPBE's"}, "clean": {"rev-vdW-DF2": -0.35, "r²SCAN+rVV10": -0.44, "optB88-vdW": -0.3, "RPBE": 0.26}}, "top_above_the_products_eV": {"covered": {"rev-vdW-DF2": 1.5, "r²SCAN+rVV10": 1.53, "optB88-vdW": 1.53, "RPBE": 1.62, "range": "0.12 eV, 8% of their mean size (0.03 eV without RPBE)"}, "clean": {"rev-vdW-DF2": 1.59, "r²SCAN+rVV10": 1.68, "optB88-vdW": 1.64, "RPBE": 1.57}}, "reaction_energy_eV": {"covered": {"rev-vdW-DF2": -0.63, "r²SCAN+rVV10": -0.6, "optB88-vdW": -0.61, "RPBE": -0.67, "range": "0.07 eV, 11% of their mean size (0.03 eV without RPBE)", "signs": "agree"}, "clean": {"rev-vdW-DF2": -0.83, "r²SCAN+rVV10": -0.9, "optB88-vdW": -0.82, "RPBE": -0.65}}, "rise_of_the_top_from_the_clean_face_eV": {"rev-vdW-DF2": -0.25, "r²SCAN+rVV10": -0.21, "optB88-vdW": -0.24, "RPBE": -0.16, "range": "0.09 eV, 42% of their mean size (0.04 eV without RPBE)", "signs": "agree"}, "rates": {"about": "By transition-state theory, at kT/h over the highest in free energy of the top and the two sides, with no tunnelling, diffusion or count of equivalent paths. Where two fragments meet, a constant is per site, and is to be multiplied by both coverages. The adsorbate's atoms vibrate harmonically on a rigid slab, with imaginary modes and those under 50 cm⁻¹ raised to that, which understates the entropy of what is loosely bound. They leave out the layer's own vibrations and the entropy of its arrangements.", "°C": [200, 300, 400], "forward": {"rev-vdW-DF2_zero_point_change_to_the_top_eV": -0.19, "rev-vdW-DF2_prefactor_over_the_top_at_300_°C_per_s": "2.8e+12", "log10_rate_constant_per_s": {"rev-vdW-DF2": [5.2, 6.5, 7.4], "r²SCAN+rVV10": [4.5, 5.9, 6.9], "optB88-vdW": [4.7, 6.1, 7.0], "RPBE": [4.3, 5.8, 6.8], "range": [0.9, 0.7, 0.6], "range_without_RPBE": [0.7, 0.6, 0.5]}}, "backward": {"rev-vdW-DF2_zero_point_change_to_the_top_eV": -0.04, "rev-vdW-DF2_prefactor_over_the_top_at_300_°C_per_s": "1.3e+13", "log10_rate_constant_per_s": {"rev-vdW-DF2": [-2.5, 0.3, 2.2], "r²SCAN+rVV10": [-2.9, -0.1, 1.9], "optB88-vdW": [-2.8, 0.0, 2.0], "RPBE": [-3.8, -0.8, 1.3], "range": [1.3, 1.1, 0.9], "range_without_RPBE": [0.4, 0.4, 0.3]}}, "from_the_gas": {"about": "Of an ideal gas that is trapped at every collision, and then either leaves or takes this step, on 15 sites a nm². It assumes a free way to where the path begins, which may be a ready hole in the layer, so the real chance may be orders of magnitude lower.", "collisions_per_site_and_s_at_10_Pa": [20000.0, 18000.0, 16000.0], "log10_chance_per_collision_if_the_way_in_is_free": {"rev-vdW-DF2": [0.0, 0.0, 0.0], "r²SCAN+rVV10": [0.0, 0.0, 0.0], "optB88-vdW": [0.0, 0.0, 0.0], "RPBE": [-3.8, -3.7, -3.6], "range": [3.8, 3.7, 3.6], "range_without_RPBE": [0.0, 0.0, 0.0]}}}, "in_rev-vdW-DF2": {"apart": {"NH3*": "N to 1 Mo", "H*": "H to 3 Mo", "NH2*": "N to 2 Mo"}, "along_the_path": {"before": {"eV_against_the_top_on_the_structures_mesh": -0.72, "parting_N1–H3_Å": 1.03, "bonded": "N to 1 Mo"}, "top": {"eV_against_the_top_on_the_structures_mesh": 0.0, "parting_N1–H3_Å": 1.35, "bonded": "N to 2 Mo; H to 1 Mo"}, "after": {"eV_against_the_top_on_the_structures_mesh": -1.5, "parting_N1–H3_Å": 2.9, "bonded": "N to 2 Mo; H to 3 Mo"}}, "at_the_top": {"bonds_to_the_slab_Å": {"N1–Mo(s)": [2.25, 2.34], "H3–Mo(s)": [1.92]}, "own_bonds_Å": {"N1–H2": 1.03, "N1–H3": 1.35, "N1–H4": 1.03}, "bader_charge_e": -0.23, "bader_charges_e": {"N1": -1.13, "H2": 0.42, "H3": 0.08, "H4": 0.41}, "work_function_eV": {"the_layer_alone": 5.43, "with_it": 5.33}, "wavenumbers_cm-1": "1287i 222 249 429 470 600 869 1028 1447 1579 3293 3355", "to_the_nearest_spectators_Å": ["H2–F(l) 2.09", "H4–F(l) 2.15", "H3–P(l) 2.79"], "structure_Å": "N1 0.00 0.00 1.82; H2 0.37 0.76 2.41; H3 -1.07 0.78 1.53; H4 -0.18 -0.80 2.45; Mo(s) -1.37 -0.26 -0.06; Mo(s) 1.34 -0.35 0.05; F(l) 1.63 2.27 3.11; F(l) -0.83 -2.85 2.45; P(l) -1.94 3.35 2.13"}}, "doubts": ["The barrier to getting through the layer from the gas has no estimate here, and may be what limits this step."], "run_times": ["a search for a fragment's layers with the learned potential PET-MAD (100 atoms): 1,724 s on 16 vCPUs (AMD EPYC).", "anneals by molecular dynamics, and relaxations with a learned potential, and not DFT (80 atoms): 136 s on one shared H100.", "relaxations with a learned potential, and not DFT (80 atoms): 2 s on one shared H100.", "rev-vdW-DF2 relaxation of a slab in our DFT code, 4 runs (80 atoms): 126 to 213 s each on 16 vCPUs (AMD EPYC).", "rev-vdW-DF2 single point on a slab in our DFT code, with a search for lower electronic states, 3 runs (80 to 84 atoms): 33 to 460 s each on 16 vCPUs (AMD EPYC, Intel Xeon).", "a search for a fragment's poses with the learned potential PET-MAD (68 atoms): 48 s on 16 vCPUs (AMD EPYC).", "a search for a step's saddles with the learned potential PET-MAD, 2 runs (68 to 84 atoms): 505 to 1,456 s each on 16 vCPUs (AMD EPYC).", "a search for a fragment's poses among spectators with the learned potential PET-MAD (84 atoms): 469 s on 16 vCPUs (AMD EPYC).", "rev-vdW-DF2 search for a saddle and its ends in our DFT code, with the learned potential PET-MAD choosing the steps (84 atoms): 1,154 s on 16 vCPUs (Intel Xeon).", "r²SCAN+rVV10 single point on a slab in our DFT code, with a search for lower electronic states, 2 runs (80 to 84 atoms): 118 to 145 s each on 16 vCPUs (AMD EPYC).", "optB88-vdW single point on a slab in our DFT code, with a search for lower electronic states, 2 runs (80 to 84 atoms): 39 to 51 s each on 16 vCPUs (AMD EPYC).", "RPBE single point on a slab in our DFT code, with a search for lower electronic states, 2 runs (80 to 84 atoms): 34 to 46 s each on 16 vCPUs (AMD EPYC).", "rev-vdW-DF2 force constants of an adsorbate by finite differences in our DFT code (84 atoms): 434 s on 16 vCPUs (AMD EPYC)."]}